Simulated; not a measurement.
{"formula": "Cu2RuCl6", "space_group": "R-3", "property": "magnetic ordering temperature, exchange couplings and magnons", "method": {"name": "r²SCAN linear response, with a classical Monte Carlo", "program": "The DFT code and UppASD 6.0.2"}, "notes": ["These values belong to the calculated collinear order, which may well not be the real one, and another order would have others.", "The spins are turned slightly, with all the electrons free to relax, and the energy is mapped on E = −Σ J e·e over pairs of unit vectors, so a positive J favours parallel spins.", "The Curie–Weiss temperature is much rougher than an ordering temperature, and can have the wrong sign where couplings compete.", "A coupling's neighbours are the number of such pairs that an atom of its first site has, on average.", "The remaining notes are on the crystal's structure and ground state.", "r²SCAN binds monovalent Cu in halides too weakly against divalent Cu and the metal, by 0.3 to 0.5 eV for each Cu atom in our tests against measurement. So it makes the real CuCl, CuBr and CuI unstable, and halides with less Cu too stable.", "Without a U, r²SCAN+rVV10 can turn an insulating oxide or halide with moments into a metal.", "r²SCAN+rVV10 can give a metal moments that are too large, or that the real one lacks, and can choose the wrong order."], "caution": "Some of these results are doubtful; see the notes after them.", "values": {"curie_temperature_K": 144, "mean_field_temperature_K": 197, "curie_weiss_temperature_K": 197, "model_keeps_the_order": true, "magnon_bandwidth_meV": 74, "spin_wave_stiffness_meV_Å2": 280, "exchange_stiffness_pJ_per_m": 1.2, "mean_spins_with_what_they_induce_μB": {"Ru": 2.0}, "chief_couplings": [{"pair": "Ru–Ru", "distance_Å": 6.14, "neighbours": 6, "J_meV": 7.15}, {"pair": "Ru–Ru", "distance_Å": 6.69, "neighbours": 6, "J_meV": 1.65}, {"pair": "Ru–Ru", "distance_Å": 10.96, "neighbours": 6, "J_meV": -0.28}, {"pair": "Ru–Ru", "distance_Å": 10.96, "neighbours": 6, "J_meV": -0.01}]}, "structure": {"cell": {"a": 6.137, "c": 17.032}, "sites": [["Cu", "6c", 0, 0, 0.2534], ["Ru", "3a", 0, 0, 0], ["Cl", "18f", -0.0188, 0.3002, 0.9194]], "relaxed_in": "r²SCAN+rVV10", "starting_structure": "a calculated one, made by putting other elements into a structure from the Materials Project or the Crystallography Open Database and relaxing it with the learned potential PET-OMat"}, "ground_state": {"method": "r²SCAN+rVV10", "program": "dft", "energy_above_hull_meV_per_atom": 16, "magnetic_order": "ferromagnetic"}, "notes_on_the_results": {"notes": ["An oxide or a halide without a gap is often a false metal, whose couplings can be far from the real crystal's.", "In this calculation it is a metal. The moment on Cu (0.22 μB) counts as induced, and not as a spin. Induced moments are by Hirshfeld's partitioning.", "All of one atom's couplings add up to: Ru +50.9 meV. The model fades them out between 12 and 24 Å, and each sum is of the faded ones, though the chief couplings are given whole.", "In the model this order is stable against every small turn, so no spiral, canting or other order lies lower.", "The magnons are from linear spin-wave theory without anisotropy. Their stiffness is the geometric mean of three principal values that run from 130 to 410 meV Å². The higher magnons would be broadened by the electrons' spin flips.", "The response is on a k-mesh of 448 points, with a smearing of 0.1 eV.", "A metal's distant couplings converge slowly. In our test on 142 metals of up to 16 atoms, by the force theorem, a k-mesh 1.5 times as fine, with the couplings faded out by 36 Å, changed the mean-field temperature by a median 1%. It changed those stiffnesses and magnon speeds that we would give as values by a median 3%, and one in ten by over 14%, and it reversed the order's stability against small turns in 9 of the metals.", "The remaining notes are on the crystal's structure and ground state.", "The Ru ions lie on a symmetry axis and, by a rough count from the net moment, may have their d level partly filled. Uniform strains that split it led to no clearly lower state, but no run started from a Jahn–Teller distortion that alternates from ion to ion. So r²SCAN+rVV10 could have missed a gap that needs such a distortion, or an order of the orbitals or charges.", "The ground state leaves out spin–orbit coupling, which is strong on Ru, and can change or remove the moments, and with them the order and any gap."]}, "run_times": {"this_property": ["r²SCAN single point (9 atoms, 98 k-points, spin-polarised, light settings): 12 s on 4 vCPUs (Intel Xeon).", "r²SCAN single point with exchange couplings (9 atoms, 448 k-points, spin-polarised): 4.4 min on 8 vCPUs (Intel Xeon).", "UppASD, classical Heisenberg Monte Carlo temperature scan with the model's ground state and spin waves (1 spin and 160 couplings per cell, supercells of some thousands of spins): 2.0 min on 2 vCPUs (Intel Xeon).", "Together these used 40 vCPU-minutes."]}}